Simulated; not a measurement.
{"formula": "Li2PaPd5", "space_group": "I4/mmm", "property": "optical response and colour of a metal", "method": {"name": "r²SCAN", "program": "dft", "known_error": "In our tests on 21 metals, its reflectance near 633 nm missed the measured one by 4 percentage points in the median, but by 19 to 28 in copper, TiN and AuAl₂, and in an earlier test by 38 in VN."}, "notes": ["The spectrum is that of independent particles, without local fields or spin–orbit coupling. The free electrons' damping isn't calculated, but taken as 0.1 eV. The transitions between bands are smeared by 0.1 eV, and their lifetimes, which would smooth peaks and dips, are left out.", "A reflectance is a flat surface's at normal incidence, and the colour is that of its mirror reflection in daylight. They and ε are means over polarisations. The film is free-standing and has that mean ε, and the sunlight is AM1.5G. The sphere is far smaller than the wavelength, and a value for a range is a mean over photon energy. The dip is the lowest clear local minimum from 390 to 750 nm, and its place is only rough.", "Correlation, which makes the electrons of a narrow f band heavier, is left out, so the real plasma energies are probably lower. r²SCAN misplaces the f levels of Pa, so the transitions from or to them are unreliable.", "The lowest plasmon is taken as the first energy at which ε₁ rises through zero with an ε₂ under 2, or under 5 if that zero is sharp. The strongest peak of energy loss can lie far higher. Over 8 eV ε₁ often grazes zero, so the plasmon can be many eV wide, and another zero could have counted. Its energy hasn't been tested against measurement.", "The remaining notes are on the crystal's structure and ground state.", "Few compounds of Pa have been made, so a missing competing phase is likelier than usual.", "DFT can miss strong correlation in the 5f bands of protactinium, so the real states at the Fermi level may be quite different."], "values": {"unscreened_plasma_energy_of_free_electrons_eV": 2.73, "least_unscreened_plasma_energy_over_polarisations_eV": 2.26, "polarisation_of_plasmon_and_onset": "across c", "lowest_plasmon_eV": 10.39, "interband_onset_eV": null, "reflectance_percent": {"450 nm": 51, "550 nm": 50, "633 nm": 50, "650 nm": 51}, "permittivity_at_633_nm": {"ε1": 7.5, "ε2": 21}, "dip_in_reflectance": {"wavelength_nm": 410, "reflectance_percent": 49}, "interband_ε2": {"0.5 eV": 23, "0.75 eV": 17, "1 eV": 22, "1.25 eV": 27, "1.5 eV": 25, "2 eV": 21, "3 eV": 17, "5 eV": 9.2}, "colour_CIELAB": {"L*": 76, "a*": -1, "b*": -1, "C*": 1}, "sunlight_absorbed_by_an_opaque_piece_percent": 48, "daylight_through_a_10_nm_film_percent": 21, "width_of_hyperbolic_range_eV": 0.0, "absorption_of_a_small_sphere_in_water_um2_per_um3": {"400 to 700 nm": 11, "700 to 1350 nm": 3.7}, "mean_interband_ε2_from_800_to_2500_nm": 23}, "structure": {"cell": {"a": 4.142, "c": 14.36}, "sites": [["Li", "4e", 0, 0, 0.2532], ["Pa", "2a", 0, 0, 0], ["Pd", "2b", 0, 0, 0.5], ["Pd", "8g", 0, 0.5, 0.1363]], "relaxed_in": "r²SCAN", "starting_structure": "a calculated one from the Alexandria database"}, "ground_state": {"method": "r²SCAN", "program": "dft", "energy_above_hull_meV_per_atom": 0, "magnetic_order": "none"}, "notes_on_the_results": {"notes": ["The free electrons' plasma energy is 2.73 eV (2.9 across c and 2.3 along c). The plasmon is given for light polarised across c, where the crystal conducts best. That polarisation's ε₁ first rises through zero at 0.56 eV, but with an ε₂ of 29 that is too damped to count as a plasmon. The lowest zero that is sharp, or has little loss, is the plasmon at 10.39 eV.", "Up to 8 eV, the mean ε₂ of the transitions between bands has a local peak of 28 at 1.2 eV. For light polarised across c, the ε₂ of the transitions between bands is already over 1 at 0.3 eV, the lowest energy that is looked at, so no onset is given. A clear window, in which it stays under 1 just above the plasmon, is looked for only where the plasmon lies under 5 eV.", "At 633 nm, depending on the polarisation, it reflects 52% across c and 47% along c, a contrast of 4 points by the unrounded values.", "The absorption of a small sphere of it in water has no strong, clear peak between 0.5 and 5 eV, but rises to 59 μm² per μm³ by 5 eV. The sphere's plasmon needs ε₁ near −3.5 and a small ε₂.", "From 3.63 eV to 3.78 eV, ε₁ is negative for one polarisation and positive for another, and that is the widest of several such stretches. But to count as hyperbolic it has to be larger in size than ε₂ in both, and no such range is 0.05 eV wide. Within that stretch it comes nearest at 3.73 eV, where ε is 0.74 + 13i across c and −0.80 + 13i along c."]}, "run_times": {"this_property": ["r²SCAN single point with independent-particle optics (8 atoms, 512 k-points, 130 bands, k·p interpolation between the k-points): 2.2 min on 4 vCPUs (Intel Xeon)."]}}